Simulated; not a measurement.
{"formula": "Ge4Se3S", "space_group": "Pmn2_1", "property": "surface energy and band edges", "of": {"face": "(1 1 0)", "termination": "GeS, with GeSe at 0.98 Å beneath it as cut"}, "method": {"name": "r²SCAN on a slab, with HSE06 for the band edges that are marked so", "program": "dft", "known_error": "In our tests on ten faces, ionisation energies were on average 0.4 eV off in HSE06 and 0.8 in r²SCAN, and up to 1.1 and 1.7 too low (MgO), and seven faces' affinities 0.3 and 0.4 eV off on average, and up to 0.9 and 1.2; the surface energy is untested."}, "notes": ["The slab is bare and stoichiometric. A learned potential (PET-OMat) chose its cut and starting positions, from which r²SCAN relaxed it, with its middle held. A reconstruction may have been missed."], "caution": "Some of these results are doubtful; see the notes after them.", "structure": {"cell": {"a": 11.241, "b": 5.733, "c": 5.728}, "sites": [["Ge", "2a", 0, 0.2075, 0], ["Ge", "2a", 0, 0.7789, 0.5245], ["Ge", "4b", 0.2488, 0.7232, 0.0049], ["Se", "2a", 0, 0.2253, 0.4562], ["Se", "4b", 0.2499, 0.2704, 0.9542], ["S", "2a", 0, 0.7882, 0.9498]], "relaxed_in": "r²SCAN", "starting_structure": "a calculated one from the Alexandria database", "slab": {"atoms": 48, "thickness_A": 15.3, "surface_cell": {"a": 5.73, "b": 12.62, "gamma": 90.0}}}, "values": {"surface_energy_J_per_m2": 0.13, "ionisation_energy_eV": 4.77, "electron_affinity_eV": 3.81, "ionisation_energy_hse06_eV": 4.88, "electron_affinity_hse06_eV": 3.71, "gap_at_face_eV": 0.97, "tensile_surface_stress_averaged_over_directions_N_per_m": 0.4, "outer_atoms_move_out_from_slab_middle_A": {"S": -0.15, "Ge": -0.04}}, "ground_state": {"method": "r²SCAN", "program": "dft", "energy_above_hull_meV_per_atom": 94, "magnetic_order": "none"}, "notes_on_the_results": {"notes": ["The face is weakly bound and r²SCAN lacks long-range dispersion forces, so its surface energy may be too low.", "The surface stress isn't converged with thickness: a thinner slab gives 0.1 N/m.", "The final run, on a finer mesh than the relaxation's, leaves forces of up to 0.14 eV/Å, so the moves are rough.", "The cut breaks 5.5 Ge–Se (2.61 to 2.85 Å) and 2.8 Ge–S (2.84 Å) bonds per nm², besides 5.5 Ge–Se (3.15 to 3.20 Å) contacts, for the two new faces together.", "Another cut of this face gives 0.14 J/m².", "The remaining notes are on the crystal's structure and ground state.", "At its size, the gap in r²SCAN is typically 20 to 40% too narrow, by our tests, and can be under half the real one."]}, "run_times": {"this_property": ["The learned potential PET-OMat, first guess at the structure, which DFT may not use (16 atoms): 7 s on 4 vCPUs (AMD EPYC).", "The learned potential PET-OMat, screening and relaxations of candidate slabs, 3 runs (at most 128 atoms): from 48 s (1 face) to 5.5 min (12 faces) on 16 vCPUs, summing to 7.1 min.", "r²SCAN single point, 14 runs: from 15 s (16 atoms, 16 k-points, cell with vacuum) to 2.3 min (32 atoms, 16 k-points, cell with vacuum) on 4 vCPUs, summing to 8.6 min.", "r²SCAN single point, 5 runs (8 k-points, cell with vacuum): from 11 s (32 atoms) to 26 s (48 atoms) on 16 vCPUs (AMD EPYC), summing to 98 s.", "r²SCAN relaxation in a fixed cell, 2 runs (9 k-points, cell with vacuum): 48 s (16 atoms, 5 steps) and 90 s (32 atoms, 6 steps) on 4 vCPUs (Intel Xeon).", "r²SCAN relaxation in a fixed cell, 8 runs (6 k-points, cell with vacuum): from 16 s (32 atoms, 7 steps) to 53 s (48 atoms, 7 steps) on 16 vCPUs, summing to 4.3 min.", "r²SCAN single point with band energies, 3 runs: from 8 s (16 atoms, 18 k-points, bands at 1 k-point) to 2.5 min (32 atoms, 16 k-points, bands at 38 k-points, cell with vacuum) on 4 vCPUs (AMD EPYC), summing to 3.0 min.", "r²SCAN single point with band energies, 4 runs (48 atoms, 8 k-points, bands at 18 k-points, cell with vacuum): 52 s to 2.0 min each on 16 vCPUs, summing to 5.8 min.", "HSE06 single point with band energies (16 atoms, 75 k-points, bands at 5 k-points): 55 s on 16 vCPUs (AMD EPYC).", "HSE06 single point, 5 runs (cell with vacuum): from 25 s (16 atoms, 9 k-points) to 1.7 min (32 atoms, 3 k-points) on 16 vCPUs (AMD EPYC), summing to 4.9 min.", "Together these used 7.5 vCPU-hours.", "These runs were for 5 cuts of its faces together."]}}